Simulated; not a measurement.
{"formula": "Sr2GdCu2NbO8", "space_group": "I4/mcm", "property": "refractive index and optical absorption", "method": {"name": "r²SCAN by independent particles, moved to HSE06's gap, without excitons, local fields, phonons or spin–orbit coupling", "program": "dft", "known_error": "We have no test on magnets, and in our tests on 54 other crystals with direct gaps over 1.2 eV, it missed the refractive index measured below the gap by 3% on average."}, "notes": ["The onsets share the error of HSE06's gap. In our tests on 44 magnetic insulators of 3d metals, HSE06 missed the measured gap, mostly an edge of absorption, by 0.7 eV on average, and was usually too wide.", "Coordinates of k are in the reciprocal axes of the conventional cell.", "The remaining notes are on the crystal's structure and ground state.", "r²SCAN can choose the wrong magnetic order, or give one to a crystal that really has none."], "caution": "Some of these results are doubtful; see the notes after them.", "values": {"refractive_index_at_long_wavelengths": 2.25, "electronic_permittivity": 5.07, "refractive_index_at_589_nm": 2.39, "refractive_index_at_589_nm_by_polarisation": {"across c": 2.5, "along c": 2.13}, "birefringence_at_long_wavelengths": 0.263, "birefringence_at_589_nm": 0.373, "abbe_number": 10, "onset_of_direct_absorption_at_1_per_μm_eV": 3.23, "onset_above_band_gap_eV": 0.64, "onset_of_direct_absorption_at_10_per_μm_eV": 3.32, "direct_absorption_at_589_nm_per_μm": 0, "efficiency_of_an_ideal_solar_cell_0.5_μm_thick_by_direct_absorption_percent": 2.0}, "structure": {"cell": {"a": 5.459, "c": 23.273}, "sites": [["Sr", "8g", 0, 0.5, 0.1], ["Gd", "4b", 0, 0.5, 0.25], ["Cu", "8f", 0, 0, 0.1803], ["Nb", "4c", 0, 0, 0], ["O", "8f", 0, 0, 0.0838], ["O", "8h", 0.183, 0.683, 0], ["O", "16l", 0.2454, 0.7454, 0.3138]], "relaxed_in": "r²SCAN", "starting_structure": "a calculated one from the Open Quantum Materials Database"}, "ground_state": {"method": "r²SCAN", "program": "dft", "energy_above_hull_meV_per_atom": 2, "magnetic_order": "antiferromagnetic", "kind_of_order_is_decided_in_this_method": false}, "notes_on_the_results": {"notes": ["Every transition is moved up by 2.24 eV, which makes the least direct gap 3.23 eV, as in HSE06. The band gap in HSE06 is 2.59 eV, and without phonons nothing is absorbed between the two.", "The transition across r²SCAN's least direct gap, at the zone-boundary point k = (0.5, 0.5, 0), is weak: its Kane energy 2|p|²/m is 0.10 eV, as a mean over polarisations (0.00 across c and 0.30 along c). No transition at that point up to 3.0 eV higher has a mean Kane energy of 1 eV. But absorption is strong just above that gap, so the transition across the least direct gap doesn't describe the edge.", "The polarisations' onsets lie close together: their spread, from where one reaches 1 per μm to where all do, is 0.04 eV.", "Up to 10 eV, the mean ε₂, smoothed, has peaks of 10 at 3.6 eV and 5.7 at 7.7 eV.", "Sunlight (AM1.5G) offers 5.2 mA/cm² above the band gap of 2.59 eV, of which a film 500 nm thick on a mirror, with no reflection at its front, absorbs 1.0 by direct transitions. With only the radiative loss of a perfect absorber with that gap, a film's efficiency would be 2.0%. With so indirect a gap a real film also absorbs with a phonon's help, as silicon does, and could be far more efficient. That is as uncertain as the absorption near the edge.", "The shift exceeds the gap that it corrects, so the strength of the absorption near the edge is uncertain. Where that absorption is strong, the index is uncertain too, even at long wavelengths. In a magnet one shift for all transitions is crude, and those within an ion's own shell, which colour many such crystals, are missing. r²SCAN misplaces the f levels of Gd, so the transitions from or to them are unreliable.", "The remaining notes are on the crystal's structure and ground state.", "The magnetic order is undecided, since the lowest states are too close to rank with confidence.", "Without a U, the gap in r²SCAN of a compound with moments on an open d shell can be several times too narrow."]}, "run_times": {"this_property": ["HSE06 single point with band energies (28 atoms, 25 k-points, bands at 4 k-points, spin-polarised): 3.5 min on 16 vCPUs (AMD EPYC).", "r²SCAN single point with independent-particle optics, 2 runs (28 atoms, 147 k-points, spin-polarised): 2.1 min (1 k-point for the optics, 90 empty bands) and 24 min (132 empty bands) on 16 vCPUs (AMD EPYC).", "Together these used 7.9 vCPU-hours."]}}